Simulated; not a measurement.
{"fragment": "H2O", "formula": "H2O", "face": "Mo₃Si(110)", "about": "Part of a network of reactions for the thermal atomic layer deposition of Mo3Si on itself. The slab was cut from the crystal at rev-vdW-DF2's lattice (a = 4.891 Å), and is 6.7 Å thick, with its lowest 44% of atoms held and Si outermost. In rev-vdW-DF2 it had the lowest surface energy of 15 endings of 5 low-index faces that aren't polar, each in its smallest cell, at chemical potentials midway between those of the film's equilibria with its two neighbouring solids. In rev-vdW-DF2's tests of this slab with Cl, CO and an adatom, a finer k-mesh than the energies' moved an energy of adsorption by up to 0.008 eV (0.5%), a wider cell (where the site was the same) by 0.005 eV (0.3%), and more held layers by 0.05 eV (3.1%), where the percentages are of those energies' mean size.", "method": "Plane-wave PAW DFT. rev-vdW-DF2 made the structures and vibrations, from starts that learned potentials proposed, and r²SCAN+rVV10, optB88-vdW and RPBE are single points on those structures. optB88-vdW is close kin to rev-vdW-DF2, so their agreement shows little, and RPBE has no dispersion, so it binds large fragments too weakly. A star marks what is adsorbed. Each fragment is alone in its cell on a clean face, where a film that grows is crowded and rough. Energies are electronic, with no zero-point energy unless they say so. The slab is Mo48Si24, with its lowest 32 atoms held, in a cell of 1.35 nm² by 22.5 Å, with a dipole correction. Its k-mesh is 2×2 shifted for structures and 3×3 shifted for energies, which are extrapolated from a Gaussian smearing of 0.2 eV. Each energy had a search for lower electronic states. rev-vdW-DF2's also tested for a magnet, and the other methods have spin only where it found one. Free molecules and solids were relaxed in rev-vdW-DF2 too, in cells and meshes of their own, and each method has one cutoff for them and the slab. Atoms count as bonded within 1.22 times the sum of their covalent radii plus 0.1 Å, and hollows of different stacking aren't told apart. Wavenumbers are with the slab held still, so by the reduced mass the stretch of a bond to one of its atoms is too low, by up to about half where that atom is much the lighter.", "search": "The learned potential PET-MAD relaxed 32 starts, which were made by docking it at random sites. It then tried 16 changes to the lowest. Another learned potential relaxed 48 more starts. DFT relaxed 4 of the proposed structures.", "known_errors": ["Against 9 binding energies of H, O and small molecules on Ru, Rh and Ir, derived from measurements, the mean absolute error was 0.33 eV (29% of the mean size) in rev-vdW-DF2, 0.49 (43%) in r²SCAN+rVV10, 0.33 (29%) in optB88-vdW and 0.29 (25%) in RPBE. In rev-vdW-DF2, all of them were too strong. RPBE's error is mostly that of NH₃ and two alkanes, which it binds too weakly or not at all. In rev-vdW-DF2, 7 differences between them of over 0.2 eV (0.61 on average) were 25% off, and 100% had the right sign. So rev-vdW-DF2 missed our pass mark (0.2 eV and 25%, with differences under 50% off and 85% right in sign). Trends between faces are barely tested. No measured case had a halogen, a precursor or a large ligand, or was on Mo or a compound.", "A random 75 early fragments were searched again, about three times as hard and from another seed. In rev-vdW-DF2 that found a state over 0.1 eV lower (3% of a mean formation energy) in 6 of them, by at most 0.8 eV. The larger ones among them had had about 50 to 65 starts on PET-MAD, where later ones have 112."], "adsorption_energy_eV": {"reaction": "H2O(g) → H2O*", "rev-vdW-DF2": -0.6, "r²SCAN+rVV10": -0.7, "optB88-vdW": -0.6, "RPBE": -0.2, "range": "0.50 eV, 95% of their mean size (0.10 eV without RPBE)", "signs": "agree"}, "desorption": {"about": "Whole, by detailed balance with an ideal gas, assuming that every collision sticks with no barrier, on 15 sites a nm². It may react sooner. The adsorbate's atoms vibrate harmonically on a rigid slab, with imaginary modes and those under 50 cm⁻¹ raised to that, which understates the entropy of what is loosely bound.", "°C": [200, 300, 400], "rev-vdW-DF2_zero_point_change_on_adsorbing_eV": 0.09, "free_energy_of_adsorption_at_10_Pa_eV": {"rev-vdW-DF2": [0.53, 0.75, 0.96], "r²SCAN+rVV10": [0.43, 0.65, 0.87], "optB88-vdW": [0.52, 0.74, 0.96]}, "log10_rate_constant_per_s": {"rev-vdW-DF2": [9.9, 10.8, 11.4], "r²SCAN+rVV10": [8.9, 10.0, 10.7], "optB88-vdW": [9.8, 10.8, 11.4], "range": [1.0, 0.8, 0.7]}, "unbound_at_this_structure_or_too_weakly_bound_for_a_rate_in": ["RPBE"]}, "in_rev-vdW-DF2": {"bonded": "O to 1 Mo", "bonds_to_the_slab_Å": {"O1–Mo(s)": [2.34]}, "own_bonds_Å": {"O1–H2": 0.98, "O1–H3": 0.98}, "bader_charge_e": 0.0, "bader_charges_e": {"O1": -1.13, "H2": 0.57, "H3": 0.57}, "work_function_eV": {"clean": 4.7, "with_it": 4.34}, "d_band_centre_of_the_bonded_atoms_when_clean_eV": -0.28, "largest_move_of_a_slab_atom_Å": 0.13, "wavenumbers_cm-1": "117 141 168 247 504 567 1542 3543 3634", "poses_and_their_eV_above_it_on_the_structures_mesh": [["O to 1 Mo", 0.0], ["O to 1 Mo", 0.04], ["O to 1 Si", 0.29]], "structure_Å": "O1 0.00 0.00 1.86; H2 0.93 -0.04 2.15; H3 -0.33 0.88 2.15; Mo(s) 0.06 0.08 -0.48"}, "run_times": ["a search for a fragment's poses with the learned potential PET-MAD (75 atoms): 124 s on 16 vCPUs (AMD EPYC).", "relaxations with a learned potential, and not DFT (75 atoms): 9 s on one shared H100.", "rev-vdW-DF2 relaxation of a slab, 5 runs (72 to 75 atoms): 31 to 160 s each on 16 vCPUs (AMD EPYC).", "rev-vdW-DF2 single point on a slab, with a search for lower electronic states, 3 runs (72 to 75 atoms): 19 to 424 s each on 16 vCPUs (AMD EPYC).", "r²SCAN+rVV10 single point on a slab, with a search for lower electronic states, 2 runs (72 to 75 atoms): 95 to 180 s each on 16 vCPUs (AMD EPYC).", "optB88-vdW single point on a slab, with a search for lower electronic states, 2 runs (72 to 75 atoms): 30 to 83 s each on 16 vCPUs (AMD EPYC).", "RPBE single point on a slab, with a search for lower electronic states, 2 runs (72 to 75 atoms): 39 to 57 s each on 16 vCPUs (AMD EPYC).", "rev-vdW-DF2 force constants of an adsorbate by finite differences in the DFT code (75 atoms): 299 s on 16 vCPUs (AMD EPYC)."]}